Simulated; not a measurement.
{"series": "2 F, at the vacancy that O75 leaves in a stack of amorphous Al₂O₃ on amorphous InGa₃Zn₂O₈, and in stacks made from the same glass, by the channel's share of In among In and Ga", "what_changes": "the channel's share of In among In and Ga, and with it the glass's own bonds and built-in field, as it rearranged when its cations were replaced. So a change between members is partly an accident of this small cell, and needn't have the sign of the mean over a film", "about": "These values are gathered from the members' own records, and the series may have further members that aren't given here. A pair of members is compared in the methods that have both. The methods disagree on it if two put it in opposite orders, each by more than any stated margin, and it's otherwise too close to tell if one is within that margin. Signs are counted likewise. A percentage is null where the mean size is within the margin. Agreement between methods doesn't show that they're right.", "quantities": [{"quantity": "the binding energy against the free atoms or radicals, in eV, with the Fermi level at mid-gap in the material that each member names", "methods_and_checks": [{"for": ["50%: a vacancy of O, with amorphous InGaZnO₄"], "about": "Plane-wave PAW DFT, with waves that fade out about a cutoff of 510 eV and end at 561, the one k-point (¼, ¼, ¼) and 0.01 eV of Gaussian smearing. The meta-GGA r²SCAN and the screened hybrid HSE06 each relaxed all the atoms, at a fixed lattice. The learned potential PET-MAD proposed the forms. Each defect is in its lowest held charge, and a group such as OH is whole unless a note says otherwise. A layer's band edges are calculated apart, in the same functional on a k-mesh, and lined up by the potential at its inner atoms. They are the bulk material's, and lack a thin layer's confinement, though a monolayer's are those of the lone sheet. A crystal's have r²SCAN's shift from spin–orbit coupling, which nothing else has, and a glass's lie in the tails of its bands. Against 10 measured activation energies of H₂'s reaction with dangling bonds and of the H's loss, with zero-point terms, HSE06 was 0.35 eV off on average (16% of their size). That missed our marks, but beat predicting no change between like cases. The others' mean misses were: HISS 0.36 eV (17%), r²SCAN 0.39 eV (18%). At the Si and Ge of a channel, its barriers counted from H₂ in the gas were on average 0.33 eV too low (21%), and its energies to free an H atom 0.48 eV too high (18%). Some of the measured barriers count from H₂ dissolved in the oxide, which could move that first error by 0.1 eV (6%) either way. Those are all in Si, SiGe, SiC or SiO₂, and no other material's, passivant's or step's energy was checked. r²SCAN's anharmonic X–H stretches were on average 2.6% from 12 measured ones, some of them on free surfaces. That failed our check, as it did no better between like cases than predicting no change. Against 10 measured levels of dangling bonds at Si and SiC under SiO₂, HSE06 was 0.58 eV off on average (28% of the gap). That failed our check, as it did no better between like cases than predicting no change. On Si its +1/0 levels were on average 0.31 eV too low (28%), and its 0/−1 levels 0.13 eV too high (12%). On SiC those of a C adatom over a second-layer C, which may not be the measured centre, were 2.01 eV too high (62%). Against 46 measured levels of main-group defects in bulk crystals, placed in the middle of such stacks' channels, HSE06 gave a value for 43, and was 0.13 eV off on average (7% of the gap). That missed our marks, but beat predicting no change between like cases. Against 24 measured levels of transition metals placed likewise, HSE06 was 0.18 eV off on average (13% of the gap). That passed our check. Against 9 measured levels in insulators, which are less surely assigned, HSE06 gave a value for 7, and was 0.54 eV off on average (8% of the insulator's calculated gap), mostly too low. That missed our marks, but beat predicting no change between like cases. Against 36 measured valence offsets at insulators, HSE06 was 0.73 eV off on average (36% of their size), mostly too low. That missed our marks, but beat predicting no change between like cases. HSE06's isotropic hyperfine couplings were a median of 22% from 9 measured ones. That missed our marks, but beat predicting no change between like cases. For amorphous Al₂O₃ on amorphous InGaZnO₄, the HSE06 barrier for holes from amorphous InGaZnO₄ into amorphous Al₂O₃, as a mean over its interfaces, is 1.21 eV (127%) under one laboratory's measurement, and has the opposite sign, so which side's band edge is the higher is probably wrong here."}, {"for": ["75%: a vacancy of O, with amorphous In₃GaZn₂O₈"], "about": "Plane-wave PAW DFT, with waves that fade out about a cutoff of 510 eV and end at 561, the one k-point (¼, ¼, ¼) and 0.01 eV of Gaussian smearing. The meta-GGA r²SCAN and the screened hybrid HSE06 each relaxed all the atoms, at a fixed lattice. The learned potential PET-MAD proposed the forms. Each defect is in its lowest held charge, and a group such as OH is whole unless a note says otherwise. A layer's band edges are calculated apart, in the same functional on a k-mesh, and lined up by the potential at its inner atoms. They are the bulk material's, and lack a thin layer's confinement, though a monolayer's are those of the lone sheet. A crystal's have r²SCAN's shift from spin–orbit coupling, which nothing else has, and a glass's lie in the tails of its bands. Against 10 measured activation energies of H₂'s reaction with dangling bonds and of the H's loss, with zero-point terms, HSE06 was 0.35 eV off on average (16% of their size). That missed our marks, but beat predicting no change between like cases. The others' mean misses were: HISS 0.36 eV (17%), r²SCAN 0.39 eV (18%). At the Si and Ge of a channel, its barriers counted from H₂ in the gas were on average 0.33 eV too low (21%), and its energies to free an H atom 0.48 eV too high (18%). Some of the measured barriers count from H₂ dissolved in the oxide, which could move that first error by 0.1 eV (6%) either way. Those are all in Si, SiGe, SiC or SiO₂, and no other material's, passivant's or step's energy was checked. r²SCAN's anharmonic X–H stretches were on average 2.6% from 12 measured ones, some of them on free surfaces. That failed our check, as it did no better between like cases than predicting no change. Against 10 measured levels of dangling bonds at Si and SiC under SiO₂, HSE06 was 0.58 eV off on average (28% of the gap). That failed our check, as it did no better between like cases than predicting no change. On Si its +1/0 levels were on average 0.31 eV too low (28%), and its 0/−1 levels 0.13 eV too high (12%). On SiC those of a C adatom over a second-layer C, which may not be the measured centre, were 2.01 eV too high (62%). Against 46 measured levels of main-group defects in bulk crystals, placed in the middle of such stacks' channels, HSE06 gave a value for 43, and was 0.13 eV off on average (7% of the gap). That missed our marks, but beat predicting no change between like cases. Against 24 measured levels of transition metals placed likewise, HSE06 was 0.18 eV off on average (13% of the gap). That passed our check. Against 9 measured levels in insulators, which are less surely assigned, HSE06 gave a value for 7, and was 0.54 eV off on average (8% of the insulator's calculated gap), mostly too low. That missed our marks, but beat predicting no change between like cases. Against 36 measured valence offsets at insulators, HSE06 was 0.73 eV off on average (36% of their size), mostly too low. That missed our marks, but beat predicting no change between like cases. HSE06's isotropic hyperfine couplings were a median of 22% from 9 measured ones. That missed our marks, but beat predicting no change between like cases."}], "members": [{"member": "50%: a vacancy of O, with amorphous InGaZnO₄", "note": "At mid-gap HSE06 has the charge +2 when bare, and 0 with the passivant. Bare: In HSE06's charge +2 every held start rebonded, so that the defect left the site at which it was made, or spread into the glass. A level to a charge that stayed includes that rearrangement, which needn't be undone when the carrier returns.", "HSE06": 5.28, "HISS": 5.64, "r²SCAN": 6.52}, {"member": "75%: a vacancy of O, with amorphous In₃GaZn₂O₈", "note": "At mid-gap HSE06 has the charge +2 when bare, and 0 with the passivant. Bare: In HSE06's charge +2 the atoms that have moved or rebonded reach nearly or right across the cell, so that form may need its own periodic images. Bare: In HSE06's charge +2 every held start rebonded, so that the defect left the site at which it was made, or spread into the glass. A level to a charge that stayed includes that rearrangement, which needn't be undone when the carrier returns. Bare: In charge +2 the atoms ended in different forms in HSE06 and r²SCAN, so part of their difference is one of structure.", "HSE06": 5.02, "HISS": 5.27, "r²SCAN": 6.24}], "agreement": {"margin": 0.05, "all methods": {"on_each_member's_sign": {"agree": 2, "disagree": 0}, "on_each_pair's_order": {"agree": 1, "disagree": 0}}, "HISS against HSE06": {"on_each_member's_sign": {"agree": 2, "disagree": 0}, "on_each_pair's_order": {"agree": 1, "disagree": 0}, "mean_difference": 0.305, "mean_absolute_difference_as_percent_of_the_mean_size": 5.9, "mean_absolute_difference_in_changes_between_members_as_percent_of_their_mean_size": 42.3}, "r²SCAN against HSE06": {"on_each_member's_sign": {"agree": 2, "disagree": 0}, "on_each_pair's_order": {"agree": 1, "disagree": 0}, "mean_difference": 1.23, "mean_absolute_difference_as_percent_of_the_mean_size": 23.9, "mean_absolute_difference_in_changes_between_members_as_percent_of_their_mean_size": 7.7}}}, {"quantity": "the energy that passivation takes up, in eV, with atoms exchanged with their elements and the Fermi level at mid-gap in the material that each member names", "methods_and_checks": [{"for": ["50%: a vacancy of O, with amorphous InGaZnO₄"], "about": "Plane-wave PAW DFT, with waves that fade out about a cutoff of 510 eV and end at 561, the one k-point (¼, ¼, ¼) and 0.01 eV of Gaussian smearing. The meta-GGA r²SCAN and the screened hybrid HSE06 each relaxed all the atoms, at a fixed lattice. The learned potential PET-MAD proposed the forms. Each defect is in its lowest held charge, and a group such as OH is whole unless a note says otherwise. A layer's band edges are calculated apart, in the same functional on a k-mesh, and lined up by the potential at its inner atoms. They are the bulk material's, and lack a thin layer's confinement, though a monolayer's are those of the lone sheet. A crystal's have r²SCAN's shift from spin–orbit coupling, which nothing else has, and a glass's lie in the tails of its bands. Against 10 measured activation energies of H₂'s reaction with dangling bonds and of the H's loss, with zero-point terms, HSE06 was 0.35 eV off on average (16% of their size). That missed our marks, but beat predicting no change between like cases. The others' mean misses were: HISS 0.36 eV (17%), r²SCAN 0.39 eV (18%). At the Si and Ge of a channel, its barriers counted from H₂ in the gas were on average 0.33 eV too low (21%), and its energies to free an H atom 0.48 eV too high (18%). Some of the measured barriers count from H₂ dissolved in the oxide, which could move that first error by 0.1 eV (6%) either way. Those are all in Si, SiGe, SiC or SiO₂, and no other material's, passivant's or step's energy was checked. r²SCAN's anharmonic X–H stretches were on average 2.6% from 12 measured ones, some of them on free surfaces. That failed our check, as it did no better between like cases than predicting no change. Against 10 measured levels of dangling bonds at Si and SiC under SiO₂, HSE06 was 0.58 eV off on average (28% of the gap). That failed our check, as it did no better between like cases than predicting no change. On Si its +1/0 levels were on average 0.31 eV too low (28%), and its 0/−1 levels 0.13 eV too high (12%). On SiC those of a C adatom over a second-layer C, which may not be the measured centre, were 2.01 eV too high (62%). Against 46 measured levels of main-group defects in bulk crystals, placed in the middle of such stacks' channels, HSE06 gave a value for 43, and was 0.13 eV off on average (7% of the gap). That missed our marks, but beat predicting no change between like cases. Against 24 measured levels of transition metals placed likewise, HSE06 was 0.18 eV off on average (13% of the gap). That passed our check. Against 9 measured levels in insulators, which are less surely assigned, HSE06 gave a value for 7, and was 0.54 eV off on average (8% of the insulator's calculated gap), mostly too low. That missed our marks, but beat predicting no change between like cases. Against 36 measured valence offsets at insulators, HSE06 was 0.73 eV off on average (36% of their size), mostly too low. That missed our marks, but beat predicting no change between like cases. HSE06's isotropic hyperfine couplings were a median of 22% from 9 measured ones. That missed our marks, but beat predicting no change between like cases. For amorphous Al₂O₃ on amorphous InGaZnO₄, the HSE06 barrier for holes from amorphous InGaZnO₄ into amorphous Al₂O₃, as a mean over its interfaces, is 1.21 eV (127%) under one laboratory's measurement, and has the opposite sign, so which side's band edge is the higher is probably wrong here."}, {"for": ["75%: a vacancy of O, with amorphous In₃GaZn₂O₈"], "about": "Plane-wave PAW DFT, with waves that fade out about a cutoff of 510 eV and end at 561, the one k-point (¼, ¼, ¼) and 0.01 eV of Gaussian smearing. The meta-GGA r²SCAN and the screened hybrid HSE06 each relaxed all the atoms, at a fixed lattice. The learned potential PET-MAD proposed the forms. Each defect is in its lowest held charge, and a group such as OH is whole unless a note says otherwise. A layer's band edges are calculated apart, in the same functional on a k-mesh, and lined up by the potential at its inner atoms. They are the bulk material's, and lack a thin layer's confinement, though a monolayer's are those of the lone sheet. A crystal's have r²SCAN's shift from spin–orbit coupling, which nothing else has, and a glass's lie in the tails of its bands. Against 10 measured activation energies of H₂'s reaction with dangling bonds and of the H's loss, with zero-point terms, HSE06 was 0.35 eV off on average (16% of their size). That missed our marks, but beat predicting no change between like cases. The others' mean misses were: HISS 0.36 eV (17%), r²SCAN 0.39 eV (18%). At the Si and Ge of a channel, its barriers counted from H₂ in the gas were on average 0.33 eV too low (21%), and its energies to free an H atom 0.48 eV too high (18%). Some of the measured barriers count from H₂ dissolved in the oxide, which could move that first error by 0.1 eV (6%) either way. Those are all in Si, SiGe, SiC or SiO₂, and no other material's, passivant's or step's energy was checked. r²SCAN's anharmonic X–H stretches were on average 2.6% from 12 measured ones, some of them on free surfaces. That failed our check, as it did no better between like cases than predicting no change. Against 10 measured levels of dangling bonds at Si and SiC under SiO₂, HSE06 was 0.58 eV off on average (28% of the gap). That failed our check, as it did no better between like cases than predicting no change. On Si its +1/0 levels were on average 0.31 eV too low (28%), and its 0/−1 levels 0.13 eV too high (12%). On SiC those of a C adatom over a second-layer C, which may not be the measured centre, were 2.01 eV too high (62%). Against 46 measured levels of main-group defects in bulk crystals, placed in the middle of such stacks' channels, HSE06 gave a value for 43, and was 0.13 eV off on average (7% of the gap). That missed our marks, but beat predicting no change between like cases. Against 24 measured levels of transition metals placed likewise, HSE06 was 0.18 eV off on average (13% of the gap). That passed our check. Against 9 measured levels in insulators, which are less surely assigned, HSE06 gave a value for 7, and was 0.54 eV off on average (8% of the insulator's calculated gap), mostly too low. That missed our marks, but beat predicting no change between like cases. Against 36 measured valence offsets at insulators, HSE06 was 0.73 eV off on average (36% of their size), mostly too low. That missed our marks, but beat predicting no change between like cases. HSE06's isotropic hyperfine couplings were a median of 22% from 9 measured ones. That missed our marks, but beat predicting no change between like cases."}], "members": [{"member": "50%: a vacancy of O, with amorphous InGaZnO₄", "note": "At mid-gap HSE06 has the charge +2 when bare, and 0 with the passivant. Bare: In HSE06's charge +2 every held start rebonded, so that the defect left the site at which it was made, or spread into the glass. A level to a charge that stayed includes that rearrangement, which needn't be undone when the carrier returns.", "HSE06": -3.73, "HISS": -4.35, "r²SCAN": -4.8}, {"member": "75%: a vacancy of O, with amorphous In₃GaZn₂O₈", "note": "At mid-gap HSE06 has the charge +2 when bare, and 0 with the passivant. Bare: In HSE06's charge +2 the atoms that have moved or rebonded reach nearly or right across the cell, so that form may need its own periodic images. Bare: In HSE06's charge +2 every held start rebonded, so that the defect left the site at which it was made, or spread into the glass. A level to a charge that stayed includes that rearrangement, which needn't be undone when the carrier returns. Bare: In charge +2 the atoms ended in different forms in HSE06 and r²SCAN, so part of their difference is one of structure.", "HSE06": -3.47, "HISS": -3.98, "r²SCAN": -4.53}], "agreement": {"margin": 0.05, "all methods": {"on_each_member's_sign": {"agree": 2, "disagree": 0}, "on_each_pair's_order": {"agree": 1, "disagree": 0}}, "HISS against HSE06": {"on_each_member's_sign": {"agree": 2, "disagree": 0}, "on_each_pair's_order": {"agree": 1, "disagree": 0}, "mean_difference": -0.565, "mean_absolute_difference_as_percent_of_the_mean_size": 15.7, "mean_absolute_difference_in_changes_between_members_as_percent_of_their_mean_size": 42.3}, "r²SCAN against HSE06": {"on_each_member's_sign": {"agree": 2, "disagree": 0}, "on_each_pair's_order": {"agree": 1, "disagree": 0}, "mean_difference": -1.06, "mean_absolute_difference_as_percent_of_the_mean_size": 29.6, "mean_absolute_difference_in_changes_between_members_as_percent_of_their_mean_size": 3.8}}}]}